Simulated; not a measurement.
{"material": "amorphous La₅₄Y₂₄Al₂₂ oxynitride with 39% N", "nominal_atomic_percent": {"Al": 9.76, "La": 23.94, "N": 21.71, "O": 33.95, "Y": 10.64}, "how_its_cells_were_made": "The learned potential PET-MAD-S 1.6 cooled 6 melts of about 97 atoms (starting temperature 3600 to 4300 K) at 80 to 96 K/ps, with its pressure corrected to DFT's, to 45% of their starting temperature, and then to 300 K in a few ps. VASP, in r²SCAN+rVV10 without spin, then relaxed each glass's atoms and volume at 0 K. Springs kept the hot anions from pairing. So fast a quench leaves more disorder than a real glass has, and the composition may really crystallise or unmix.", "cell": "Number 5 of 6. One cell's values scatter about the glass's.", "atoms_in_the_cell": {"Al": 9, "La": 23, "N": 21, "O": 33, "Y": 11}, "structure": {"method": "A learned potential's quench, last relaxed in r²SCAN+rVV10 by our DFT code.", "cubic_cell_side_angstrom": 11.615, "positions_angstrom": {"Al": [[1.43, 8.12, 1.02], [10.95, 2.97, 9.21], [5.63, 9.15, 8.51], [7.6, 8.67, 2.61], [7.68, 7.22, 9.97], [6.14, 2.66, 0.81], [5.79, 8.52, 5.32], [4.94, 5.4, 4.34], [6.77, 5.77, 2.12]], "La": [[5.24, 0.11, 3.11], [0.67, 1.22, 3.68], [8.87, 4.84, 8.42], [11.46, 8.55, 3.83], [9.87, 6.82, 0.74], [1.93, 5.75, 4.97], [8.58, 7.18, 5.85], [1.37, 4.95, 1.53], [2.26, 11.01, 1.0], [4.03, 8.02, 2.61], [10.12, 4.45, 3.55], [10.69, 11.27, 6.53], [2.6, 10.19, 5.92], [3.27, 2.28, 11.32], [8.11, 1.1, 9.36], [7.05, 3.23, 5.57], [0.08, 7.77, 7.32], [2.08, 4.48, 8.97], [2.4, 9.1, 9.72], [11.44, 3.31, 6.28], [6.19, 9.54, 11.59], [10.0, 10.14, 0.3], [11.11, 1.99, 0.44]], "N": [[9.64, 11.04, 9.95], [6.38, 10.62, 9.29], [0.94, 3.82, 3.82], [5.76, 2.21, 10.64], [1.73, 1.76, 1.51], [10.02, 8.95, 6.52], [7.8, 2.13, 1.5], [6.33, 7.56, 1.67], [9.38, 2.99, 10.08], [3.05, 7.67, 0.24], [11.25, 4.56, 8.29], [1.51, 8.03, 5.63], [2.83, 11.32, 10.26], [5.93, 7.71, 9.76], [3.34, 2.39, 8.67], [6.3, 1.93, 7.42], [3.55, 5.58, 3.12], [0.3, 6.97, 1.84], [4.18, 5.41, 9.1], [10.71, 4.16, 1.12], [6.56, 8.84, 6.94]], "O": [[6.62, 4.99, 7.38], [10.05, 1.96, 4.29], [10.6, 0.2, 1.94], [9.35, 8.43, 2.37], [4.76, 2.14, 1.79], [6.98, 0.82, 4.54], [6.58, 5.21, 3.81], [4.91, 6.91, 5.34], [8.48, 8.52, 10.89], [1.43, 1.19, 6.39], [4.74, 9.72, 4.54], [7.43, 10.39, 2.05], [2.09, 4.14, 6.63], [0.81, 2.45, 10.1], [3.34, 1.19, 4.2], [6.16, 4.55, 0.9], [8.53, 5.54, 2.05], [8.2, 5.72, 10.64], [3.93, 8.83, 8.03], [10.95, 1.67, 7.98], [4.45, 10.34, 1.45], [4.19, 0.04, 6.98], [0.41, 10.72, 4.67], [4.58, 3.78, 5.05], [0.63, 9.3, 11.55], [1.03, 10.18, 7.89], [8.65, 7.23, 8.43], [7.24, 8.37, 4.3], [1.88, 9.19, 2.43], [2.93, 4.49, 11.45], [8.47, 11.42, 7.25], [10.72, 6.42, 4.94], [9.09, 4.29, 6.01]], "Y": [[8.57, 9.58, 8.52], [8.64, 0.76, 2.94], [6.47, 11.43, 6.47], [3.35, 3.11, 3.14], [5.45, 3.52, 8.81], [8.54, 3.94, 0.32], [5.2, 6.62, 7.68], [4.71, 0.5, 9.09], [4.57, 6.09, 11.2], [1.44, 0.8, 8.64], [3.44, 2.19, 6.36]]}}, "density": {"method": "The volume that VASP's r²SCAN+rVV10 gave after the learned potential's quench.", "known_error": "It was 4% from the measured density (root mean square) in 45 oxide glasses and dense films.", "g_per_cm3": 5.55}, "thermal_conductivity": {"method": "Calculated by the harmonic theory of Allen and Feldman, in r²SCAN+rVV10 without spin, by our plane-wave PAW DFT code. That relaxed the cell's atoms again at its volume, to 0.003 eV/Å, and found its force constants by perturbation theory, at 500 eV and Γ. They were interpolated to 4×4×4 wavevectors, with the long-ranged forces of the Born charges. A mode's diffusivity sums its couplings to the others by the heat flux, and we gave that sum's delta function a Gaussian's standard deviation of 0.94 meV, which is four spacings of the lower half of the modes. The modes have Bose–Einstein statistics, and the structure is frozen at every temperature. Anharmonicity, the long free paths of sound waves, any electrons' heat and a film's interfaces are left out.", "known_error": "It usually reads low, and it failed its check on films. For about 55 bulk oxide glasses at room temperature, it gave a median 0.8 of the measured value, and 0.65 to 1.1 for eight in ten. About a quarter of those were measured as diffusivities, which we multiplied by our own heat capacities. For 19 oxide and nitride films the median was 0.8 too, but that range was 0.5 to 1.6, and it predicted the changes between one laboratory's films no better than assuming none. In–Zn and In–Ga–Zn oxides read 0.45 to 0.75, and no oxide of Hf or Zr could be checked. Other temperatures are nearly unchecked, and the cold values can be much lower still, as Si₃N₄'s was at 100 K.", "at_300_k_w_per_m_k": 0.722, "along_x_y_and_z_at_300_k_w_per_m_k": [0.696, 0.746, 0.724], "by_temperature_w_per_m_k": {"100 K": 0.396, "150 K": 0.53, "200 K": 0.621, "250 K": 0.682, "300 K": 0.722, "400 K": 0.771, "500 K": 0.796, "600 K": 0.812}}, "dielectric_response": {"method": "Perturbation theory in r²SCAN+rVV10 by our DFT code, on a shifted 2×2×2 mesh, with the ions' part from the harmonic modes at Γ. One soft mode can dominate that part in a cell.", "known_error": "These weren't themselves checked against measurements. In 356 oxide cells both constants were a median 2% above those of a method in VASP, whose static constant erred by about 25% against measured oxides. That one was 1.6 to 1.8 times too high for five of nine films with much La or Zr, and only 0.4 to 0.6 of the four highest measured constants, those of Nb₂O₅, SrTa₂O₆, LaLuO₃ and a bismuth borate.", "electronic_dielectric_constant": 5.18, "static_dielectric_constant": 26.4, "mean_born_charges_e": {"Al": 2.56, "La": 3.93, "N": -3.19, "O": -2.59, "Y": 3.55}}, "run_times": ["r²SCAN+rVV10 relaxation, perturbation theory with a field and Allen–Feldman sums in our DFT code (97 atoms): 631 s on 16 vCPUs (AMD EPYC)."]}